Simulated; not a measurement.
{"material": "amorphous SiO₂/largely crystalline HfO₂ with an oxide layer of 75% Ac and 25% Y", "family": "dipole layers between amorphous silica and largely crystalline hafnia", "design": {"dopant": "Y", "codopant": "Ac", "share": 75}, "added_cations_1e14_per_cm2": {"Ac": 5.44, "Y": 1.81}, "method": "Learned potentials made this structure. NEP89 quenched the two films, and PET-MAD relaxed them, and then, with every mass set to 25 u, melted the middle of the stack at 5000 K, held it at 3200 K for 4.5 ps, cooled it to 1400 K in 9 ps and then to 100 K, and relaxed it. r²SCAN at 500 eV (PAW, Γ point, dipole correction) then relaxed it for up to 12 steps, towards 0.12 eV/Å. Atoms tagged 0 stayed where the potentials put them, and those tagged 2 moved as one body. The undoped stacks' and crystalline oxides' values were calculated beforehand in the DFT code, with the same PAW files. A threshold shift is the vacuum step of a blank, which is the same stack with a layer of HfO₂, less this stack's.", "check_against_measurements": "This method missed its check: for six elements, differences between mean shifts were 0.32 V off, where 0.25 was allowed and predicting no change gives 0.44. That supports a large change's direction, and not its size. The other quantities are unchecked. No measured shift was compared for Ac. Measured with Y alone, in other stacks: −0.14 V for 0.1 nm of its oxide, and −0.22 V for 0.7 nm (Zheng et al., IEEE Transactions on Electron Devices, 2022).", "limits": "There is no silicon channel, gate metal or fixed charge, and the layer was put at the interface by hand. The potentials have no explicit long-range electrostatics. PET-MAD's energies favour large dipoles more than r²SCAN's do, so it probably exaggerates differences between layers. The slab's free faces can set its gap. The melt's height is fixed by an assumed volume for each oxide, which the added thickness mostly repeats.", "note": "This is one small glass. Its step scatters from glass to glass by 0.6 to 1.2 V, depending on the layer, so only the mean of many is a prediction. A state's shares are as the DFT code divides it among the atoms, and another division would give other shares.", "zero_of_the_shifts": "The blank only adds HfO₂ to HfO₂, which should shift nothing, yet its vacuum step lies 0.26 ± 0.05 V from that of the stack with no layer, for an unknown cause. So the zero of these shifts is unsure by about that much, and those from the blank were mostly more negative than the measured ones.", "threshold_shift_of_all_cells_V": {"mean": -0.555, "standard_error": 0.07, "cells": 128, "mean_from_the_stack_with_no_layer": -0.291}, "r2SCAN": {"vacuum_step_hafnia_less_silica_eV": -0.663, "slab_gap_eV": 4.311, "highest_filled_state_shares": {"O": 0.86, "Si": 0.01, "Hf": 0.0, "Y": 0.01, "Ac": 0.12}, "lowest_empty_state_shares": {"O": 0.65, "Si": 0.09, "Hf": 0.12, "Y": 0.02, "Ac": 0.11}, "threshold_shift_V": -0.439, "largest_force_left_eV_per_angstrom": 0.227, "dopants": {"Ac": {"effective_coordination_number": 6.01, "oxygen_bond_angstrom": 2.537, "share_of_its_oxygens_on_Si": 0.52, "share_of_its_oxygens_on_Hf": 0.56}, "Y": {"effective_coordination_number": 5.42, "oxygen_bond_angstrom": 2.282, "share_of_its_oxygens_on_Si": 0.92, "share_of_its_oxygens_on_Hf": 0.25}}, "Si_O_Si_bridges": 39, "oxygens_on_one_Si": 18, "O_O_bonds": 0}, "structure_from_the_learned_potentials": {"cell_angstrom": [10.5, 10.5, 30.0], "elements": "O Si O Si O O Si Si O Si O Si O O O O Si O O O O Si Si O O O Si O O O O O Si O O O O Si O O O O Si O O Si Si Si O O O Si O O Si O O O O O O Si Si O O O O O Si Si Si Si O O O O O Hf O Hf O Hf O O O O Hf O O O Hf O O O Hf Hf O O O O O Hf O O O Hf O O O O O Hf Hf Hf Hf Hf Hf O O Hf O O O O Hf Hf O Hf O O Hf O Hf O O O O Hf Hf Hf O O O O O O O O O Y Ac O O O O Ac O Ac Ac Ac O Ac Y O", "tags": "11000111100000111010100001100110101010001001010000001100100111111111110012121112111122121221121111122122122212211212212221221212222211112212121111111111111111111111", "positions_angstrom": [[3.967, 7.134, 13.404], [7.362, 3.685, 10.951], [5.775, 4.204, 5.705], [0.482, 7.724, 6.348], [7.397, 4.171, 7.715], [2.825, 3.757, 10.149], [5.644, 10.087, 11.137], [4.369, 7.462, 11.893], [6.685, 3.184, 12.292], [7.151, 4.893, 6.268], [1.87, 5.605, 8.584], [2.647, 4.184, 8.594], [4.549, 8.046, 6.606], [10.038, 4.964, 7.58], [6.989, 2.602, 9.8], [9.644, 1.755, 16.214], [6.362, 6.452, 9.957], [0.224, 9.252, 5.804], [7.447, 7.686, 9.953], [6.677, 8.81, 7.719], [6.178, 0.527, 12.334], [1.114, 0.074, 6.257], [10.056, 5.0, 5.949], [2.691, 8.866, 8.51], [0.391, 0.531, 7.625], [0.873, 4.519, 11.843], [2.034, 3.442, 11.529], [0.072, 7.45, 7.924], [1.223, 1.496, 5.476], [10.104, 5.858, 10.047], [10.028, 0.468, 12.375], [8.544, 4.627, 5.444], [2.833, 9.331, 10.08], [0.797, 4.043, 5.468], [1.496, 1.929, 11.398], [3.434, 2.932, 5.76], [6.78, 10.163, 9.99], [5.918, 7.465, 7.237], [4.088, 4.281, 7.859], [10.306, 6.548, 5.466], [7.38, 2.62, 14.784], [8.363, 1.619, 7.81], [0.286, 5.98, 8.604], [8.999, 3.63, 11.272], [2.669, 10.062, 6.31], [10.047, 3.328, 16.404], [9.507, 0.617, 8.432], [7.537, 9.067, 9.065], [5.611, 6.534, 8.53], [2.092, 7.518, 6.296], [8.942, 9.605, 8.537], [4.738, 3.371, 6.662], [5.654, 0.707, 16.109], [9.931, 1.146, 9.898], [7.131, 2.637, 8.2], [1.788, 3.089, 7.722], [9.248, 5.953, 12.555], [5.706, 2.26, 7.433], [6.842, 6.506, 6.3], [7.188, 5.144, 10.314], [4.152, 10.29, 10.437], [0.448, 0.735, 11.095], [6.47, 3.856, 15.379], [2.938, 3.495, 12.855], [5.137, 6.356, 11.031], [3.047, 8.044, 11.1], [5.519, 8.652, 11.932], [1.448, 9.989, 10.635], [8.914, 9.43, 15.349], [9.888, 5.035, 11.433], [1.808, 2.898, 6.084], [3.081, 8.616, 6.944], [0.977, 6.476, 14.726], [2.094, 9.136, 24.552], [9.278, 2.734, 20.27], [5.594, 9.134, 24.548], [3.035, 2.007, 15.739], [0.375, 6.807, 20.456], [9.064, 5.658, 20.958], [3.845, 2.737, 24.114], [1.624, 2.692, 19.663], [3.729, 8.586, 17.707], [3.403, 6.683, 18.516], [6.961, 3.717, 19.734], [3.847, 4.206, 22.723], [7.346, 4.205, 22.732], [3.931, 0.508, 20.114], [2.103, 6.693, 24.496], [9.439, 8.094, 19.958], [0.344, 4.209, 22.735], [7.344, 2.732, 24.118], [6.263, 3.128, 16.914], [5.756, 0.44, 20.946], [9.094, 6.692, 24.503], [3.591, 7.208, 20.507], [0.334, 1.354, 20.402], [3.734, 10.013, 13.951], [4.188, 8.978, 19.709], [2.229, 5.467, 20.732], [2.098, 3.885, 24.544], [7.348, 1.48, 22.532], [7.573, 1.308, 16.503], [3.852, 6.734, 22.538], [0.337, 1.483, 22.537], [7.571, 1.057, 18.552], [5.597, 5.323, 23.02], [0.342, 9.455, 22.738], [7.347, 6.733, 22.541], [0.277, 5.441, 18.912], [3.843, 9.454, 22.731], [9.092, 3.884, 24.552], [8.814, 4.434, 19.274], [2.007, 4.374, 18.863], [3.846, 7.985, 24.124], [4.431, 2.06, 17.249], [0.344, 7.988, 24.131], [9.094, 5.324, 23.028], [2.078, 0.343, 20.919], [5.596, 1.44, 24.484], [7.344, 7.985, 24.128], [3.843, 1.479, 22.532], [0.074, 0.208, 18.773], [7.346, 9.452, 22.733], [5.596, 6.69, 24.497], [8.682, 9.761, 19.049], [0.343, 2.736, 24.122], [7.764, 6.142, 18.744], [5.595, 0.068, 23.015], [0.346, 6.735, 22.546], [9.092, 9.136, 24.556], [2.093, 0.072, 23.02], [5.592, 3.882, 24.544], [7.466, 7.159, 20.426], [5.247, 7.866, 16.747], [8.513, 9.8, 16.916], [7.014, 8.796, 19.5], [2.092, 1.444, 24.488], [9.093, 0.072, 23.021], [7.232, 1.855, 20.384], [2.097, 5.325, 23.022], [3.479, 0.254, 18.005], [9.09, 1.441, 24.495], [1.815, 8.085, 20.496], [5.557, 6.327, 20.494], [4.722, 2.117, 19.23], [1.02, 3.493, 17.101], [8.921, 0.289, 20.837], [2.373, 8.81, 16.315], [3.584, 4.039, 17.582], [8.168, 1.559, 12.948], [1.793, 8.509, 13.892], [7.166, 5.285, 15.492], [10.235, 4.012, 14.957], [8.883, 3.914, 17.333], [10.472, 9.645, 15.081], [2.351, 4.565, 15.064], [8.319, 8.015, 14.899], [1.286, 0.529, 16.71], [5.656, 5.498, 17.982], [4.445, 1.802, 13.632], [4.946, 3.914, 14.861], [5.708, 8.891, 14.65], [9.23, 5.988, 14.646], [7.93, 0.081, 14.659]]}, "structure_after_r2SCAN": {"cell_angstrom": [10.5, 10.5, 30.0], "elements": "O Si O Si O O Si Si O Si O Si O O O O Si O O O O Si Si O O O Si O O O O O Si O O O O Si O O O O Si O O Si Si Si O O O Si O O Si O O O O O O Si Si O O O O O Si Si Si Si O O O O O Hf O Hf O Hf O O O O Hf O O O Hf O O O Hf Hf O O O O O Hf O O O Hf O O O O O Hf Hf Hf Hf Hf Hf O O Hf O O O O Hf Hf O Hf O O Hf O Hf O O O O Hf Hf Hf O O O O O O O O O Y Ac O O O O Ac O Ac Ac Ac O Ac Y O", "tags": "11000111100000111010100001100110101010001001010000001100100111111111110012121112111122121221121111122122122212211212212221221212222211112212121111111111111111111111", "positions_angstrom": [[3.989, 7.206, 13.414], [7.353, 3.74, 10.941], [5.775, 4.204, 5.705], [0.482, 7.724, 6.348], [7.397, 4.171, 7.715], [2.831, 3.73, 10.119], [5.681, 10.151, 11.122], [4.36, 7.52, 11.897], [6.623, 3.23, 12.246], [7.151, 4.893, 6.268], [1.87, 5.605, 8.584], [2.647, 4.184, 8.594], [4.549, 8.046, 6.606], [10.038, 4.964, 7.58], [7.026, 2.63, 9.797], [9.757, 2.612, 16.558], [6.337, 6.482, 9.971], [0.224, 9.252, 5.804], [7.437, 7.702, 9.958], [6.677, 8.81, 7.719], [6.312, 0.547, 12.306], [1.114, 0.074, 6.257], [10.056, 5.0, 5.949], [2.691, 8.866, 8.51], [0.391, 0.531, 7.625], [0.894, 4.574, 11.794], [2.067, 3.501, 11.535], [0.072, 7.45, 7.924], [1.223, 1.496, 5.476], [10.077, 5.875, 10.033], [9.999, 0.538, 12.313], [8.544, 4.627, 5.444], [2.856, 9.389, 10.07], [0.797, 4.043, 5.468], [1.503, 1.987, 11.47], [3.434, 2.932, 5.76], [6.782, 10.194, 9.939], [5.918, 7.465, 7.237], [4.088, 4.281, 7.859], [10.306, 6.548, 5.466], [7.727, 3.16, 14.684], [8.363, 1.619, 7.81], [0.286, 5.98, 8.604], [8.976, 3.714, 11.336], [2.669, 10.062, 6.31], [10.347, 4.114, 16.417], [9.507, 0.617, 8.432], [7.537, 9.067, 9.065], [5.611, 6.534, 8.53], [2.092, 7.518, 6.296], [8.942, 9.605, 8.537], [4.738, 3.371, 6.662], [5.849, 1.434, 16.051], [9.973, 1.214, 9.855], [7.131, 2.637, 8.2], [1.788, 3.089, 7.722], [9.32, 6.063, 12.598], [5.706, 2.26, 7.433], [6.842, 6.506, 6.3], [7.175, 5.179, 10.292], [4.184, 10.348, 10.408], [0.468, 0.807, 11.075], [6.715, 4.348, 15.225], [3.061, 3.658, 12.768], [5.116, 6.389, 11.042], [3.06, 8.11, 11.084], [5.532, 8.693, 11.866], [1.484, 10.082, 10.597], [9.168, 9.958, 15.457], [9.902, 5.121, 11.476], [1.808, 2.898, 6.084], [3.081, 8.616, 6.944], [1.093, 6.987, 14.737], [2.475, 10.279, 24.493], [9.686, 3.762, 20.01], [5.975, 10.277, 24.489], [3.112, 2.582, 15.636], [0.792, 7.812, 20.372], [9.425, 6.619, 20.856], [4.226, 3.88, 24.055], [2.033, 3.851, 19.752], [3.963, 9.316, 17.656], [3.794, 7.314, 18.528], [7.371, 4.659, 19.524], [4.228, 5.349, 22.664], [7.727, 5.348, 22.673], [4.312, 1.341, 19.925], [2.484, 7.836, 24.438], [9.784, 9.063, 19.999], [0.724, 5.352, 22.677], [7.724, 3.875, 24.06], [6.647, 3.811, 16.827], [6.096, 1.563, 20.857], [9.474, 7.835, 24.445], [3.996, 8.071, 20.429], [0.77, 2.455, 20.342], [4.069, 10.194, 14.015], [4.658, 9.786, 19.608], [2.53, 6.541, 20.786], [2.478, 5.028, 24.485], [7.729, 2.623, 22.474], [7.769, 1.909, 16.487], [4.233, 7.877, 22.479], [0.717, 2.626, 22.479], [7.84, 1.874, 18.542], [5.978, 6.466, 22.961], [0.722, 10.598, 22.679], [7.728, 7.876, 22.482], [0.666, 6.476, 18.817], [4.224, 10.597, 22.672], [9.473, 5.026, 24.493], [9.24, 5.504, 19.086], [2.377, 5.367, 18.656], [4.226, 9.128, 24.066], [4.628, 2.826, 16.995], [0.725, 9.131, 24.073], [9.475, 6.467, 22.969], [2.508, 1.39, 20.842], [5.976, 2.583, 24.425], [7.725, 9.128, 24.069], [4.224, 2.622, 22.473], [0.449, 1.178, 18.849], [7.727, 10.595, 22.675], [5.976, 7.833, 24.439], [9.068, 10.719, 19.115], [0.723, 3.879, 24.063], [8.053, 7.117, 18.637], [5.976, 1.211, 22.956], [0.727, 7.878, 22.487], [9.473, 10.278, 24.497], [2.473, 1.214, 22.962], [5.972, 5.025, 24.486], [7.804, 8.094, 20.351], [5.419, 8.508, 16.654], [8.919, 10.488, 17.008], [7.381, 9.802, 19.612], [2.473, 2.587, 24.43], [9.473, 1.215, 22.963], [7.678, 2.854, 20.299], [2.478, 6.468, 22.963], [3.738, 0.957, 17.876], [9.471, 2.584, 24.436], [2.228, 9.052, 20.011], [5.928, 7.176, 20.571], [4.85, 2.985, 18.961], [1.277, 4.312, 17.178], [9.298, 1.387, 20.828], [2.444, 9.371, 16.457], [3.837, 4.874, 17.261], [8.261, 1.764, 12.931], [1.975, 8.977, 14.018], [7.174, 5.881, 15.165], [10.628, 4.415, 14.855], [9.316, 5.228, 17.009], [10.669, 10.308, 15.039], [2.621, 5.066, 14.849], [8.648, 8.486, 15.096], [1.441, 1.167, 16.698], [5.991, 6.123, 17.912], [4.639, 2.022, 13.623], [5.164, 4.116, 14.842], [6.075, 8.981, 14.473], [9.468, 6.385, 14.73], [8.082, 0.509, 14.749]]}, "run_times": ["melt and quench of 2 cells with the learned potential PET-MAD, 64 runs (164 atoms): 2,298 to 8,428 s each on 4 vCPUs (AMD EPYC, Intel Xeon).", "r²SCAN relaxation, 128 runs (164 atoms): 363 to 3,059 s each on 16 vCPUs (AMD EPYC, Intel Xeon).", "HSE06 single point, 4 runs (164 atoms): 1,008 to 1,417 s each on 16 vCPUs (AMD EPYC, Intel Xeon)."]}